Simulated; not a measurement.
{"formula": "C10H4S4", "space_group": "C222_1", "property": "orbital make-up of the electronic states", "method": {"name": "r²SCAN+rVV10, with Löwdin's projections of the states", "program": "our DFT code", "known_error": "In our tests on 61 crystals, our DFT code and VASP agreed within 0.05 eV on a centre and 1 point on a share nine times in ten, but another choice of orbitals often changes a share by 10 to 60% of itself, and typically moves a centre by 0.1 eV, or by 0.3 for an early metal's d and 0.7 for a metal's p."}, "notes": ["Our DFT code projects the states on free atoms' orbitals, made orthogonal by Löwdin's method, and our own script averages over energy, so counts and shares are approximate.", "A shell's centre is the mean energy of the middle 80% of its filled states, over all its element's atoms, and its marks are the means around their 10% and 90% points. Its count includes its share of the bonds, so a formally empty shell has one too.", "Energies are from the valence-band top, and states are counted down to −12 eV, or −17 for C 2p and S 3p. A shell may have gaps between its marks, so its centre is a mean and needn't be a level. Weight in a distant band can pull a mark far out, and the centre too.", "The shares of the highest filled and the lowest empty state are means over any states that are degenerate with them. Those within 0.3 eV can differ, since a flatter band nearby can outweigh that state.", "The rest of the states lies in shells that aren't named, such as most elements' outer s, or in no orbital, as between the atoms.", "The remaining notes are on the crystal's structure and ground state.", "In a crystal of molecules, the gap in r²SCAN+rVV10 was typically 35 to 45% narrower than by G₀W₀ in our tests."], "structure": {"cell": {"a": 4.732, "b": 13.758, "c": 14.312}, "sites": [["C", "4b", 0, 0.0109, 0.25], ["C", "4b", 0, 0.1118, 0.25], ["C", "8c", 0.0153, 0.2655, 0.5819], ["C", "8c", 0.1897, 0.1491, 0.1812], ["C", "8c", 0.1821, 0.426, 0.6313], ["C", "8c", 0.2122, 0.2583, 0.6513], ["H", "8c", 0.095, 0.208, 0.954], ["H", "8c", 0.2154, 0.3104, 0.1795], ["S", "8c", 0.0555, 0.3844, 0.9499], ["S", "8c", 0.2127, 0.041, 0.835]], "relaxed_in": "r²SCAN+rVV10", "starting_structure": "a measured one from the Crystallography Open Database"}, "values": {"filled_shells": {"C 2p": {"electrons_per_atom": 3.1, "centre_eV": null, "lower_mark_eV": null, "upper_mark_eV": -1.0}, "H 1s": {"electrons_per_atom": 0.7, "centre_eV": -6.79, "lower_mark_eV": -9.9, "upper_mark_eV": -4.3}, "S 3p": {"electrons_per_atom": 3.9, "centre_eV": -4.25, "lower_mark_eV": -8.9, "upper_mark_eV": -0.9}}, "shares_within_0.3_eV_of_the_valence_band_top_percent": {"C 2p": 61, "S 3p": 38, "the rest": 2}, "shares_within_0.3_eV_of_the_conduction_band_bottom_percent": {"C 2p": 60, "S 3p": 25, "H 1s": 1, "the rest": 14}, "shares_of_the_highest_filled_state_percent": {"C 2p": 61, "S 3p": 37, "the rest": 2}, "shares_of_the_lowest_empty_state_percent": {"C 2p": 57, "S 3p": 27, "H 1s": 3, "the rest": 14}}, "ground_state": {"method": "r²SCAN+rVV10", "program": "our DFT code", "energy_above_hull_meV_per_atom": 250, "magnetic_order": "none"}, "notes_on_the_results": {"notes": ["Part of C 2p lies far down, among the s bands, which pull its lower mark down to −12.3 eV, and can pull its centre too, which comes out at −5.71 eV, so neither is given as a value."]}, "run_times": {"this_property": ["Our DFT code, r²SCAN+rVV10 single point with density of states (36 atoms, 108 k-points, 676-point k-mesh for the density of states): 1.7 min on 16 vCPUs (AMD EPYC)."]}}